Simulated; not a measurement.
{"formula": "Fe5O8", "space_group": "C2/m", "property": "phonon spectrum", "method": {"name": "harmonic phonons by finite displacements in r²SCAN+U", "program": "The DFT code for the forces and phonopy 4.13 for the interpolation, with our own scripts for the force constants and sums", "known_error": "In our tests of r²SCAN on magnetic insulators, mostly with a U, the highest optical frequency at Γ, without any longitudinal shift, was typically 1% from the measured one and at worst 35% (17 crystals), and the entropy, which lacks the spins' part, up to 22% too low (4)."}, "notes": ["The force constants are from frozen waves at 6 distinct wavevectors, on a superlattice that is at least 10 Å across.", "The LO–TO splitting is from Born charges and ε∞ found by perturbation theory with PBEsol+U, on the crystal as relaxed in PBEsol+U, with a U of 3.5 eV on Fe, so the longitudinal modes and the highest frequency are less sure than the rest.", "The sums over the modes are given whether or not the crystal survives to each temperature, and leave out anharmonicity, thermal expansion and the spins' part.", "The forces are those of its calculated ferrimagnetic order at 0 K.", "An instability between the calculated wavevectors could be missed, as could a weak one to a uniform strain.", "The Debye temperature is that of a Debye spectrum with the same mean frequency, and can lie far from the usual one, which rests on the sound waves.", "The dispersion's lines are in the reciprocal axes of the conventional cell, and run from Γ up to the wave that doubles the primitive cell. A point with * is interpolated, which is least sure for the lowest branches, and can make a real mode imaginary. At ζ = 0 the longitudinal modes have their shift for that direction.", "Wavevectors q are in the reciprocal axes of the conventional cell.", "The remaining notes are on the crystal's structure and ground state.", "In our tests on oxides, the gap in r²SCAN with a U missed measured ones by 0.5 eV on average, and was about as often too wide as too narrow.", "r²SCAN+U can choose the wrong magnetic order, or give one to a crystal that really has none."], "caution": "The crystal's structure or ground state is in some doubt; see the notes after the results.", "values": {"has_imaginary_modes": false, "highest_frequency_cm-1": 758, "optical_frequencies_at_gamma_cm-1": [119, 160, 172, 175, 203, 213, 220, 230, 241, 257, 263, 283, 317, 334, 335, 340, 356, 366, 366, 376, 384, 404, 409, 440, 441, 456, 473, 499, 540, 548, 550, 590, 620, 651, 660, 732], "frequencies_at_zone_boundary_cm-1": {"q = (1, 0, 0)": [60, 76, 86, 140, 166, 168, 186, 199, 204, 209, 235, 239, 268, 272, 274, 310, 318, 348, 350, 355, 355, 373, 373, 395, 399, 406, 415, 465, 481, 491, 505, 541, 570, 578, 585, 612, 650, 703, 743], "q = (1, 0, 1/2)": [82, 116, 117, 148, 148, 168, 174, 186, 205, 208, 224, 253, 264, 265, 285, 314, 323, 329, 350, 350, 355, 361, 378, 382, 385, 418, 460, 465, 483, 490, 500, 539, 547, 558, 611, 621, 666, 674, 758], "q = (1/2, 1/2, 0)": [91, 102, 112, 137, 151, 167, 187, 194, 221, 230, 233, 248, 249, 265, 296, 316, 329, 334, 360, 367, 377, 378, 387, 391, 416, 419, 440, 447, 481, 504, 511, 540, 546, 578, 603, 618, 654, 678, 730], "q = (1/2, 1/2, 1/2)": [104, 126, 128, 144, 163, 181, 184, 191, 203, 216, 236, 259, 268, 283, 289, 291, 328, 331, 340, 366, 368, 376, 396, 413, 418, 431, 435, 449, 462, 489, 499, 517, 524, 576, 591, 624, 678, 692, 738], "q = (0, 0, 1/2)": [106, 113, 117, 132, 137, 156, 164, 171, 215, 220, 235, 257, 276, 284, 295, 310, 333, 335, 336, 349, 362, 362, 374, 379, 421, 436, 439, 443, 458, 479, 494, 497, 559, 568, 587, 629, 678, 712, 747]}, "dispersion_cm-1": {"(ζ, 0, 0)": {"ζ = 0": [0, 0, 0, 119, 160, 172, 175, 203, 213, 220, 230, 241, 263, 275, 287, 317, 335, 336, 340, 356, 366, 366, 384, 397, 404, 440, 441, 446, 456, 499, 504, 540, 550, 550, 590, 620, 652, 694, 732], "ζ = 1/2*": [41, 45, 107, 112, 162, 168, 169, 202, 203, 212, 238, 248, 264, 271, 279, 314, 327, 333, 337, 365, 367, 373, 373, 399, 400, 420, 423, 458, 472, 485, 525, 527, 559, 566, 589, 617, 651, 698, 738], "ζ = 1": [60, 76, 86, 140, 166, 168, 186, 199, 204, 209, 235, 239, 268, 272, 274, 310, 318, 348, 350, 355, 355, 373, 373, 395, 399, 406, 415, 465, 481, 491, 505, 541, 570, 578, 585, 612, 650, 703, 743]}, "(0, ζ, 0)": {"ζ = 0": [0, 0, 0, 119, 160, 172, 175, 203, 213, 220, 230, 242, 257, 263, 283, 317, 334, 335, 346, 356, 366, 376, 384, 404, 409, 438, 440, 456, 473, 499, 517, 548, 550, 585, 590, 620, 651, 660, 732], "ζ = 1/2*": [63, 102, 111, 146, 154, 171, 177, 195, 222, 228, 241, 247, 257, 259, 292, 307, 332, 336, 369, 369, 374, 381, 386, 389, 415, 417, 441, 456, 469, 507, 510, 525, 567, 573, 603, 622, 649, 677, 730], "ζ = 1": [60, 76, 86, 140, 166, 168, 186, 199, 204, 209, 235, 239, 268, 272, 274, 310, 318, 348, 350, 355, 355, 373, 373, 395, 399, 406, 415, 465, 481, 491, 505, 541, 570, 578, 585, 612, 650, 703, 743]}, "(0, 0, ζ)": {"ζ = 0": [0, 0, 0, 119, 160, 172, 178, 203, 213, 220, 230, 241, 263, 265, 308, 317, 335, 340, 356, 356, 366, 366, 384, 385, 404, 424, 440, 441, 456, 489, 499, 540, 550, 578, 590, 620, 655, 719, 732], "ζ = 1/4*": [58, 59, 110, 137, 158, 165, 171, 171, 193, 212, 249, 261, 267, 268, 314, 322, 323, 333, 340, 359, 360, 369, 372, 391, 406, 428, 440, 446, 461, 482, 497, 508, 561, 577, 584, 626, 668, 713, 741], "ζ = 1/2": [106, 113, 117, 132, 137, 156, 164, 171, 215, 220, 235, 257, 276, 284, 295, 310, 333, 335, 336, 349, 362, 362, 374, 379, 421, 436, 439, 443, 458, 479, 494, 497, 559, 568, 587, 629, 678, 712, 747]}}, "density_of_states": {"bin_width_cm-1": 40, "percent_of_modes": [0, 1, 4, 6, 9, 7, 8, 5, 10, 11, 6, 6, 6, 4, 5, 3, 3, 2, 3]}, "mean_frequency_cm-1": 364, "mean_frequency_by_element_cm-1": {"Fe": 254, "O": 433}, "debye_temperature_of_the_mean_frequency_K": 699, "widest_gap_cm-1": 18, "branch_groups": [{"branches": 36, "range_cm-1": [0, 629], "kinetic_energy_percent": {"O": 60, "Fe": 40}}, {"branches": 3, "range_cm-1": [647, 758], "kinetic_energy_percent": {"O": 83, "Fe": 17}}], "zero_point_energy_meV_per_atom": 67.7, "vibrational_free_energy_meV_per_atom": {"50 K": 68, "100 K": 67, "200 K": 59, "298 K": 45, "600 K": -36, "1000 K": -198}, "vibrational_entropy_J_per_K_mol_atoms": {"50 K": 0.8, "100 K": 3.5, "200 K": 10.8, "298 K": 17.6, "600 K": 32.6, "1000 K": 44.8}, "isochoric_heat_capacity_J_per_K_mol_atoms": {"50 K": 1.9, "100 K": 6.7, "200 K": 14.8, "298 K": 19.0, "600 K": 23.1, "1000 K": 24.3}, "isochoric_specific_heat_at_298_K_J_per_g_K": 0.607, "mean_on_site_force_constant_N_per_m": {"Fe": 273, "O": 199}, "rms_displacement_along_one_axis_at_298_K_Å": {"Fe": 0.074, "O": 0.081}, "rms_displacement_along_one_axis_at_0_K_Å": {"Fe": 0.04, "O": 0.055}, "rms_displacement_by_axis_at_298_K_Å": {"Fe": {"a": 0.079, "b": 0.072, "c": 0.072}, "O": {"a": 0.083, "b": 0.08, "c": 0.08}}}, "structure": {"cell": {"a": 9.654, "b": 5.815, "c": 5.033, "beta": 96.66}, "sites": [["Fe", "2a", 0, 0, 0], ["Fe", "4h", 0, 0.2582, 0.5], ["Fe", "4i", 0.2924, 0, 0.9339], ["O", "4i", 0.0996, 0, 0.3271], ["O", "4i", 0.3918, 0, 0.6438], ["O", "8j", 0.1285, 0.2293, 0.8576]], "relaxed_in": "r²SCAN+U (U = 2.5 eV on Fe)", "starting_structure": "a guess, made by putting other elements into another crystal's structure, and relaxing or resizing it with learned potentials"}, "ground_state": {"method": "r²SCAN+U", "program": "dft", "energy_above_hull_meV_per_atom": 83, "magnetic_order": "ferrimagnetic"}, "notes_on_the_results": {"notes": ["The optical frequencies at Γ are without the shift of the longitudinal modes, which takes none above the highest.", "The zone's boundary is listed only where a wave doubles the cell. The softest mode there has 71% of its kinetic energy on Fe and 29% on O, and moves the atoms mostly along c. O moves furthest.", "The remaining notes are on the crystal's structure and ground state.", "The crystal's relaxation moved far from the starting structure.", "Another structure of this formula, one from the Materials Project in space group P4_332, lies 8 meV per atom below the crystal."]}, "run_times": {"this_property": ["r²SCAN+U single point, 106 runs (spin-polarised): from 20 s (13 atoms, 384 k-points) to 5.4 min (26 atoms, 192 k-points) on 16 vCPUs, summing to 2.6 h.", "PBEsol+U single point, 12 runs (13 atoms, spin-polarised): from 7 s to 14 s (both of those: 64 k-points) on 4 vCPUs (AMD EPYC), summing to 2.0 min.", "PBEsol+U single point, 2 runs (13 atoms, spin-polarised): 13 s (384 k-points) and 15 s (288 k-points) on 16 vCPUs (AMD EPYC).", "PBEsol+U search for the lowest filling of the orbitals, 2 runs (13 atoms, 3×3×3 k-mesh, spin-polarised, light settings): 6 to 7 s each on 4 vCPUs (AMD EPYC).", "PBEsol+U relaxation (13 atoms, 126 k-points, spin-polarised, 6 steps): 14 s on 16 vCPUs (AMD EPYC).", "PBEsol+U single point with band energies, 3 runs (13 atoms, 288 k-points, spin-polarised): from 12 s (bands at 36 k-points) to 21 s (bands at 258 k-points) on 16 vCPUs (AMD EPYC), summing to 46 s.", "PBEsol+U DFPT permittivity and Born charges with their ground state (13 atoms, 288 k-points, 1,152-point k-mesh for the field's response in a reduced basis, spin-polarised): 16 min on 32 vCPUs (AMD EPYC).", "phonopy, phonon spectrum and thermal properties from given force constants (13 atoms): 5 s on 4 vCPUs (AMD EPYC).", "phonopy, phonon density of states from given force constants (13 atoms): 3 s on 4 vCPUs (AMD EPYC).", "phonopy, phonon dispersion from given force constants (13 atoms): 2 s on 4 vCPUs (AMD EPYC).", "Together these used 51 vCPU-hours."]}}